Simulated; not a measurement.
{"material": "amorphous As₁₆Te₈₄", "family": "selector and phase-change alloys", "design": {"base": "Te", "second": "As", "second_percent": 16, "third": null, "third_percent": 0, "fourth": null, "fourth_percent": 0}, "nominal_atomic_percent": {"As": 16.0, "Te": 84.0}, "method": "One cell of this glass. A learned potential (a NEP) made a melt of about 100 atoms at 1400 K. The DFT code then cooled it on r²SCAN+rVV10's own forces, from 1200 to 300 K at 14 K/ps under 0.3 GPa, at Γ, with large-core PAW datasets, a cutoff of 300 eV, a smearing of 0.15 eV, steps of 12 fs and a loose convergence of the electrons. It then relaxed the atoms and the volume at 0 K, with its usual datasets. One cell's values scatter about the glass's. The load was chosen to bring six trial glasses near their measured densities when a learned potential cooled them. So fast a quench leaves more disorder than a real glass has, and the composition may really crystallise or unmix. The DFT code calculated the cells in r²SCAN+rVV10 at Γ, without spin. A cell counts as relaxed if no force is over 0.15 eV/Å. A learned potential proposes how the ions follow a strain or a field, and directions in which it slides are pinned. That can leave one cell's modulus a fifth too high. The moduli are Voigt's averages, an upper bound. Neighbours are counted within 0.4 Å of the sum of their covalent radii but not across four-membered rings, and their means are over the atoms. The mean bond length averages each kind of bond's median. The formation energy is from the elements' crystals, in the same build and at the same cutoff but on their own k-meshes, with no correction. The electrons' responses are plain r²SCAN's. ε∞ and the Born charges are by perturbation theory, on a shifted 2×2×2 mesh. The spectrum is the DFT code's, of independent electrons on a 2×2×2 mesh, with the empty bands raised by HSE06's shift. Tauc's line is fitted where α is 100,000 to 400,000 per cm. The index is at 1550 nm, from that spectrum alone. The index leaves out the defects' absorption, below the Tauc gap or under 0.25 eV in r²SCAN. From that cut up to the foot of the range of Tauc's fit, or to 0.2 eV above the cut if that is higher, ε₂ is capped by a curve of Tauc's form, (1 − cut/E)², which is scaled to meet the spectrum there, so that ε₂ falls to zero with no step. That shape is a choice. The cut, and the share of ε₂ that the cap keeps, are the whole glass's. A nearly gapless cell's index can be a fifth from the others'. In plain r²SCAN this cell's gap is 0.26 eV at Γ, but 0.08 eV on the spectrum's mesh, so a gap at Γ overstates its band gap.", "check_against_measurements": "None of these values has been checked against measurements.", "atoms_in_the_cell": {"As": 16, "Te": 84}, "density_g_per_cm3": 5.459, "youngs_modulus_gpa": null, "mean_coordination": 2.3, "mean_bond_length_angstrom": 2.741, "formation_energy_ev_per_atom": 0.114, "refractive_index": 4.462, "tauc_gap_ev": 0.622, "bulk_modulus_gpa": null, "shear_modulus_gpa": null, "hse06_gap_between_levels_at_gamma_ev": 0.354, "failures": ["It gave no response to a field. Its gap in r²SCAN is under 0.25 eV, at Γ or on a 2×2×2 mesh, which is too narrow for a response to a field."], "structure_relaxed_by_dft": {"cubic_cell_side_angstrom": 15.361, "positions_angstrom": {"As": [[2.876, 3.431, 14.046], [5.618, 11.398, 2.667], [12.626, 0.18, 8.059], [5.078, 4.331, 14.795], [15.128, 12.129, 8.45], [3.275, 12.146, 2.305], [3.926, 12.494, 6.112], [3.968, 0.37, 6.942], [11.249, 13.748, 0.925], [13.116, 9.632, 12.865], [3.734, 1.458, 15.35], [5.346, 7.242, 6.217], [12.09, 11.221, 4.808], [2.853, 13.67, 4.193], [6.322, 8.237, 8.298], [10.049, 1.978, 3.557]], "Te": [[15.359, 14.407, 1.776], [6.309, 1.109, 12.527], [12.084, 0.818, 0.382], [6.369, 12.758, 4.894], [9.426, 4.5, 3.194], [6.062, 1.495, 8.095], [3.015, 2.632, 5.91], [1.56, 11.351, 12.428], [2.845, 2.101, 11.735], [10.149, 8.41, 10.28], [9.053, 13.574, 3.315], [10.178, 10.431, 3.074], [1.178, 7.415, 14.044], [8.959, 4.212, 0.479], [5.0, 4.474, 3.815], [4.103, 4.624, 8.492], [1.885, 2.627, 1.456], [11.168, 13.661, 5.12], [13.579, 6.269, 10.98], [10.486, 2.525, 6.103], [0.106, 8.958, 8.328], [7.838, 10.829, 6.379], [11.202, 13.193, 13.59], [9.269, 2.506, 10.334], [2.101, 6.428, 1.847], [11.41, 10.113, 14.867], [2.691, 14.696, 14.103], [11.384, 7.89, 2.977], [6.637, 3.831, 12.785], [14.262, 12.011, 13.18], [0.177, 8.314, 11.068], [0.049, 15.288, 14.497], [6.645, 4.93, 6.149], [2.205, 0.244, 8.948], [8.76, 5.865, 8.293], [13.609, 13.795, 9.788], [0.177, 6.211, 7.606], [7.956, 0.213, 14.617], [13.457, 12.456, 1.735], [9.783, 7.888, 14.532], [11.374, 10.672, 7.271], [6.294, 6.574, 2.42], [12.592, 1.677, 2.953], [4.223, 9.808, 8.722], [7.681, 11.552, 14.836], [12.394, 4.519, 5.493], [13.41, 2.162, 9.63], [11.32, 4.02, 9.197], [14.778, 7.13, 5.028], [7.263, 2.096, 1.11], [3.894, 8.431, 2.385], [4.836, 15.259, 3.442], [1.863, 4.089, 10.07], [8.933, 13.699, 9.089], [5.425, 13.055, 11.538], [3.344, 7.093, 12.123], [1.23, 1.652, 3.968], [12.17, 0.224, 12.198], [5.76, 6.279, 10.063], [4.73, 10.38, 11.823], [2.936, 10.113, 5.958], [1.696, 10.301, 3.252], [1.92, 5.914, 4.575], [14.662, 3.38, 6.531], [4.919, 10.447, 14.683], [7.011, 8.457, 4.572], [10.45, 2.295, 12.783], [13.836, 5.109, 1.721], [12.441, 8.146, 7.504], [11.762, 10.601, 10.85], [2.198, 12.873, 9.25], [14.675, 4.377, 12.642], [6.767, 11.934, 8.816], [14.492, 0.36, 6.191], [8.132, 12.985, 12.484], [1.924, 9.984, 14.833], [8.308, 8.618, 12.315], [12.731, 4.469, 14.65], [10.138, 6.958, 6.181], [6.267, 13.58, 1.265], [14.003, 7.871, 1.884], [14.776, 12.878, 6.002], [8.068, 15.303, 7.004], [5.186, 6.884, 14.154]]}}, "notes_on_the_results": {"why_null": "Values of youngs_modulus_gpa, bulk_modulus_gpa and shear_modulus_gpa that aren't known to be sound are left out."}, "run_times": ["melt and quench on a learned NEP in LAMMPS, and an anneal on PET-MAD-S 1.6, of which only 4 hot melts are used here, 6 runs (100 atoms): 1,145 to 1,517 s each on 4 vCPUs (AMD EPYC).", "r²SCAN+rVV10 dynamics in the DFT code, for one of a quench's four stages, 16 runs (100 atoms): 2,028 to 6,183 s each on 16 vCPUs (AMD EPYC, Intel Xeon).", "r²SCAN+rVV10 relaxation, 4 runs (100 atoms): 224 to 693 s each on 8 vCPUs (AMD EPYC, Intel Xeon).", "r²SCAN+rVV10 elastic constants in the DFT code, with the ions' moves proposed by the learned potential PET-MAD-S 1.6, 4 runs (100 atoms): 237 to 814 s each on 16 vCPUs (AMD EPYC, Intel Xeon).", "r²SCAN optical spectrum and HSE06 levels in the DFT code, 4 runs (100 atoms): 162 to 565 s each on 16 vCPUs (AMD EPYC, Intel Xeon).", "r²SCAN response to a field in the DFT code, 2 runs (100 atoms): 664 to 1,446 s each on 16 vCPUs (AMD EPYC, Intel Xeon).", "r²SCAN+rVV10 force constants in the DFT code, along moves proposed by the learned potential PET-MAD-S 1.6, 2 runs (100 atoms): 150 to 312 s each on 16 vCPUs (AMD EPYC, Intel Xeon)."]}